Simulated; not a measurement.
{"formula": "LiTmSiO4", "space_group": "Pnma", "property": "refractive index and optical absorption", "method": {"name": "r²SCAN by independent particles, moved to HSE06's gap, without excitons, local fields, phonons or spin–orbit coupling", "program": "our DFT code"}, "notes": ["The 4f electrons of Tm are held in the core, so every transition from or to them is missing, and the real crystal can absorb light below these onsets.", "The onsets share the error of HSE06's gap. In our tests on 19 crystals other than halides to which it gave over 6 eV, HSE06 missed the measured gap, mostly an edge of absorption, by 0.65 eV on average, and was usually too narrow.", "The remaining notes are on the crystal's structure and ground state.", "A real form can lie above another if it is made at high pressure or temperature. DFT can also misrank two forms, as r²SCAN puts rutile above anatase, and hcp Co above bcc.", "Tm is calculated as trivalent, with its 4f electrons held in the core, so their moment and levels are left out. Its PAW file is pslibrary's, regenerated with an added f projector that was set by agreement with VASP.", "Tm's empty 4f level may really lie below the conduction band, and narrow the gap.", "The gap in r²SCAN is usually too narrow, unless a real 4f level lies inside it."], "structure": {"cell": {"a": 10.71, "b": 6.21, "c": 4.88}, "sites": [["Li", "4a", 0, 0, 0], ["Tm", "4c", 0.2232, 0.25, 0.4761], ["Si", "4c", 0.413, 0.25, 0.9138], ["O", "4c", 0.052, 0.25, 0.7166], ["O", "4c", 0.4037, 0.25, 0.2423], ["O", "8d", 0.1621, 0.5455, 0.2706]], "relaxed_in": "r²SCAN", "starting_structure": "a calculated one from the Materials Project"}, "values": {"refractive_index_at_long_wavelengths": 1.69, "electronic_permittivity": 2.87, "refractive_index_at_589_nm": 1.71, "refractive_index_at_589_nm_by_polarisation": {"along a": 1.72, "along b": 1.71, "along c": 1.7}, "birefringence_at_long_wavelengths": 0.021, "birefringence_at_589_nm": 0.022, "abbe_number": 67, "onset_of_direct_absorption_at_1_per_μm_eV": 7.24, "onset_above_band_gap_eV": 0.56, "onset_of_direct_absorption_at_10_per_μm_eV": 8.04, "direct_absorption_at_589_nm_per_μm": 0, "efficiency_of_an_ideal_solar_cell_0.5_μm_thick_by_direct_absorption_percent": 0.0}, "ground_state": {"method": "r²SCAN", "program": "our DFT code", "energy_above_hull_meV_per_atom": 9, "magnetic_order_without_4f_moments": "none"}, "notes_on_the_results": {"notes": ["Every transition is moved up by 1.08 eV, which makes the least direct gap 6.73 eV, as in HSE06. The band gap in HSE06 is 6.68 eV, and without phonons nothing is absorbed between the two.", "The transition across r²SCAN's least direct gap, at Γ, is forbidden or nearly so: its Kane energy 2|p|²/m is under 0.01 eV. The first transition at that point whose mean Kane energy is 1 eV or more lies 0.40 eV higher.", "Direct absorption that is under 1 per μm, but can still matter in a thick piece, begins at the least direct gap of 6.73 eV.", "Some polarisation reaches 1 per μm at 7.12 eV, and at 7.43 eV all of them do, a spread of 0.31 eV. By axis, it is first reached at 7.43 eV along a, 7.12 eV along b and 7.40 eV along c.", "Up to 14 eV, the mean ε₂, smoothed, has peaks of 3.9 at 9.6 eV, 3.5 at 10.6 eV and 3.5 at 12.0 eV.", "The remaining notes are on the crystal's structure and ground state.", "The crystal lies 9 meV per atom above another structure of this formula, one built by analogy with a form of LiYSiO₄, in space group P2_1/c."], "on_the_method": {"known_error": "We have no test with 4f electrons held in the core, and in our tests on 54 other crystals with direct gaps over 1.2 eV, it missed the refractive index measured below the gap by 3% on average."}}, "run_times": {"this_property": ["Our DFT code, HSE06 single point with band energies (28 atoms, 18 k-points, bands at 6 k-points): 2.2 min on 16 vCPUs (AMD EPYC).", "Our DFT code, r²SCAN single point with independent-particle optics, 2 runs (28 atoms, 60 k-points): 29 s (1 k-point for the optics, 73 empty bands) and 7.0 min (100 empty bands) on 4 vCPUs (AMD EPYC).", "Together these used 65 vCPU-minutes."]}}